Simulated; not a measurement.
{"formula": "Ni3Ti2Te3O16", "space_group": "Cm", "property": "Bader charges", "method": {"name": "r²SCAN+U (U = 2.4 eV on Ni and 1.4 eV on Ti), with Bader's analysis of the density", "program": "our DFT code", "known_error": "In our tests on over 100 crystals, our DFT code's and VASP's mean charges of an element differed by 0.01 e in the median, and by about 0.3 e at most, in perchlorates, where our DFT code's match a calculation with all the electrons."}, "notes": ["Sites are numbered by element in the order of the structure's list, and are given only where an element's atoms differ by 0.05 e or more.", "A Bader charge is not an oxidation state: in a salt it's usually smaller, and in an alloy it also counts how the atoms share the space.", "Our own script averages the atoms' charges, and gives any maximum of the density on a bond between two like atoms of a non-metal or metalloid to those atoms.", "The values leave out spin–orbit coupling.", "The remaining notes are on the crystal's structure and ground state.", "In our tests on oxides of divalent Mn or Ni, the gap in r²SCAN with a U was mostly too narrow, by up to 1.8 eV.", "r²SCAN+U can choose the wrong magnetic order, or give one to a crystal that really has none."], "structure": {"cell": {"a": 10.481, "b": 5.988, "c": 9.229, "beta": 91.16}, "sites": [["Ni", "2a", 0, 0, 0], ["Ni", "4b", 0.0999, 0.2491, 0.4947], ["Ti", "2a", 0.5409, 0, 0.7505], ["Ti", "2a", 0.8595, 0, 0.3032], ["Te", "2a", 0.3516, 0, 0.5043], ["Te", "4b", 0.2515, 0.2508, 0.0075], ["O", "2a", 0.0107, 0, 0.378], ["O", "2a", 0.1744, 0, 0.1156], ["O", "2a", 0.1936, 0, 0.5981], ["O", "2a", 0.327, 0, 0.9001], ["O", "2a", 0.5023, 0, 0.3935], ["O", "2a", 0.6657, 0, 0.6345], ["O", "2a", 0.6854, 0, 0.1275], ["O", "2a", 0.8232, 0, 0.8901], ["O", "4b", 0.0978, 0.2525, 0.8973], ["O", "4b", 0.277, 0.25, 0.3899], ["O", "4b", 0.3996, 0.2776, 0.1243], ["O", "4b", 0.4394, 0.2105, 0.6364]], "relaxed_in": "r²SCAN+U (U = 2.4 eV on Ni and 1.4 eV on Ti)", "starting_structure": "a calculated one from the Alexandria database"}, "values": {"mean_charges_e": {"Ni": 1.36, "Ti": 2.31, "Te": 3.35, "O": -1.17}, "charges_of_unlike_sites_e": {"O1": -1.08, "O2": -1.16, "O3": -1.16, "O4": -1.18, "O5": -1.17, "O6": -1.03, "O7": -1.19, "O8": -1.16, "O9": -1.22, "O10": -1.21, "O11": -1.17, "O12": -1.19}, "mean_basin_volumes_Å3": {"Ni": 9.1, "Ti": 7.6, "Te": 8.9, "O": 13.8}}, "ground_state": {"method": "r²SCAN+U", "program": "our DFT code", "energy_above_hull_meV_per_atom": 141, "magnetic_order": "antiferromagnetic"}, "run_times": {"this_property": ["Our DFT code, r²SCAN+U single point with Bader charges (48 atoms, 64 k-points, spin-polarised): 3.9 min on 16 vCPUs (AMD EPYC)."]}}